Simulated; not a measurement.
{"formula": "Cs4Bi2O5", "space_group": "Cm", "property": "relaxed structure and formation energy", "method": {"name": "r²SCAN+rVV10", "program": "dft"}, "notes": ["The values with spin–orbit coupling rest on a further run, with no atom moved. All the others leave it out. In our tests on four compounds of Pb, formation energies lay 0.12 eV per atom below measured enthalpies on average without the coupling, and 0.03 below with it.", "The hull is built from a list of measured and predicted phases of these elements, in the same method. Most of those were relaxed by a learned potential and then loosely by DFT, which in a few left the potential's cell as it was.", "Without spin–orbit coupling, which lowers free atoms of Tl, Pb, Bi and Po, the cohesive energy is too high.", "A label such as Cs1 counts that element's sites, in the structure's order.", "The formation energy is relative to bcc Cs, rhombohedral Bi and O₂ molecules.", "Without spin–orbit coupling, a wide gap in r²SCAN+rVV10 of an oxide of Bi is typically within about 10% of the measured edge of absorption."], "structure": {"cell": {"a": 10.449, "b": 6.966, "c": 8.296, "beta": 99.58}, "sites": [["Cs", "2a", 0, 0, 0], ["Cs", "2a", 0.0148, 0, 0.5197], ["Cs", "2a", 0.3318, 0, 0.3596], ["Cs", "2a", 0.6608, 0, 0.6415], ["Bi", "2a", 0.3617, 0, 0.8469], ["Bi", "2a", 0.6626, 0, 0.1901], ["O", "2a", 0.5621, 0, 0.9482], ["O", "4b", 0.072, 0.2776, 0.2812], ["O", "4b", 0.3747, 0.2191, 0.6907]], "relaxed_in": "r²SCAN+rVV10", "before_relaxation": {"source": "a calculated one from the Open Quantum Materials Database", "space_group": "Cm", "cell": {"a": 10.545, "b": 6.971, "c": 8.234, "beta": 98}, "sites": [["Cs", "2a", 0, 0, 0], ["Cs", "2a", 0.0082, 0, 0.515], ["Cs", "2a", 0.3338, 0, 0.357], ["Cs", "2a", 0.6557, 0, 0.6414], ["Bi", "2a", 0.3493, 0, 0.8437], ["Bi", "2a", 0.6645, 0, 0.1797], ["O", "2a", 0.5467, 0, 0.9492], ["O", "4b", 0.086, 0.2734, 0.2882], ["O", "4b", 0.3672, 0.2228, 0.688]]}}, "values": {"formation_energy_eV_per_atom": -1.504, "energy_above_hull_meV_per_atom": 28, "cohesive_energy_eV_per_atom": 3.54, "band_gap_eV": 3.16, "gap_is_direct": true, "least_direct_gap_eV": 3.16, "density_g_per_cm3": 5.74, "volume_Å3_per_atom": 27.06, "magnetic_order": "none", "formation_energy_with_spin_orbit_eV_per_atom": -1.45, "band_gap_with_spin_orbit_eV": 3.09, "least_direct_gap_with_spin_orbit_eV": 3.11, "dimensions_of_bonding": 3, "is_polar": true, "nearest_neighbours_Å": {"Bi–O": 2.02, "Cs–O": 2.9}, "neighbours": {"Cs1": "6 O (2 at 3.03, 2 at 3.32 and 2 at 3.58 Å)", "Cs2": "4 O (2 at 2.90 and 2 at 2.95 Å) [CsO₄, all to one side, with angles of 83, 84, 94 and 161°]", "Cs3": "6 O (4 at 3.11 and 2 at 3.31 Å)", "Cs4": "7 O (3 at 2.90 to 2.95 and 4 at 3.36 to 3.44 Å)", "Bi1 and Bi2": "3 O at 2.02 to 2.12 Å [BiO₃ trigonal pyramid]", "O1": "2 Bi at 2.10 and 2.12 Å (133° apart) and 3 Cs (1 at 2.90 and 2 at 3.58 Å)", "O2 and O3": "1 Bi at 2.02 to 2.03 Å and 5 Cs at 2.90 to 3.44 Å"}, "shortest_distances_of_other_pairs_Å": {"Cs–Bi": 3.75, "Cs–Cs": 3.77, "Bi–Bi": 3.87}, "lowest_mixture_of_other_formulas": [{"formula": "Cs3BiO3", "space_group": "P2_13", "share_of_atoms": 0.636, "formation_energy_eV_per_atom": -1.546, "structure_is_from": "the Materials Project"}, {"formula": "CsBiO2", "space_group": "C2/c", "share_of_atoms": 0.364, "formation_energy_eV_per_atom": -1.507, "structure_is_from": "the Materials Project"}], "energy_above_that_mixture_meV_per_atom": 28}, "notes_on_the_results": {"notes": ["DFT reaches this structure both by itself and after a learned potential has taken the relaxation's first steps. No distortion of lower symmetry was looked for, except any that an order of spins or orbitals brings, so the crystal may be unstable against one.", "Through its 3 O, each Bi shares a corner with 1 Bi (Bi–O–Bi 133°). That count leaves out Cs.", "Another structure of this formula, one built by analogy in space group P-1, lies 3 meV per atom below the crystal, which counts as a tie, and its volume is about 6% smaller.", "The relaxed crystal is itself among the listed phases, one built by analogy with a form of Cs₄Sb₂O₅.", "No moments survive from a start with parallel spins.", "The band gap is direct, at the zone-boundary point k = (0.5, 0.5, −0.5). Here k is in the reciprocal axes of the conventional cell."], "on_the_method": {"known_error": "On compounds with a large volume per atom in our tests, it missed measured formation enthalpies by 0.06 eV per atom and volumes by 1.7% on average. Its competing phases and elements may have used any of our builds. Put on one zero, their energies agreed within 0.13 meV per atom in nine of ten, but about one magnetic run in fifty ended in another state."}}, "run_times": {"relaxation_and_ground_state": ["The learned potential PET-MAD, first guess at the structure, which DFT may not use (11 atoms): 15 s on 4 vCPUs (AMD EPYC).", "r²SCAN+rVV10 single point, 3 runs (11 atoms): from 15 s (24 k-points) to 27 s (36 k-points, spin-polarised) on 4 vCPUs (Intel Xeon), summing to 67 s.", "r²SCAN+rVV10 single point (11 atoms, 144 k-points): 7 s on 16 vCPUs (AMD EPYC).", "r²SCAN+rVV10 relaxation (11 atoms, 36 k-points, 6 steps): 10 s on 16 vCPUs (Intel Xeon).", "r²SCAN+rVV10 relaxation (11 atoms, 24 k-points, 6 steps): 30 s on 4 vCPUs (Intel Xeon).", "r²SCAN+rVV10 single point with band energies (11 atoms, 36 k-points, bands at 79 k-points): 23 s on 16 vCPUs (Intel Xeon).", "r²SCAN+rVV10 single point with band energies (11 atoms, 36 k-points, bands at 13 k-points): 23 s on 4 vCPUs (Intel Xeon).", "r²SCAN+rVV10+SOC single point with band energies (11 atoms, 24 k-points, bands at 11 k-points): 7 s on 16 vCPUs (AMD EPYC).", "Together these used 22 vCPU-minutes."]}}